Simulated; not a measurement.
{"formula": "HgPdP2O7", "space_group": "C2/c", "property": "lattice thermal conductivity", "of": {"temperature_K": 600}, "method": {"name": "the phonons' Boltzmann equation with three-phonon, four-phonon and isotope scattering, and wave-like tunnelling between branches, on forces from r²SCAN", "program": "The DFT code, phono3py 4.13 and FourPhonon 1.3, with our own scripts for the force constants", "known_error": "In our tests near 300 K, some in PBEsol, crystals that were too anharmonic for this method or had imaginary modes came out at 0.3 to 4 times the measured value."}, "notes": ["The crystal is taken as perfectly ordered, and any mixing of its elements on one kind of site, as in a solid solution, would usually lower the conductivity, and greatly if their masses differ widely.", "Wavevectors q are in the reciprocal axes of the conventional cell.", "The values leave out spin–orbit coupling.", "The remaining notes are on the crystal's structure and ground state.", "In our tests on compounds of Rh, Ir, Pd, Pt or Au with oxygen or a halogen, the gap in r²SCAN was typically 30 to 50% narrower than HSE06's, which may itself be too wide."], "caution": "Some of these results are doubtful; see the notes after them.", "values": {"conductivity_W_per_m_K": null}, "structure": {"cell": {"a": 14.308, "b": 4.903, "c": 8.886, "beta": 101.24}, "sites": [["Hg", "4c", 0.25, 0.25, 0], ["Pd", "4a", 0, 0, 0], ["P", "8f", 0.1011, 0.3649, 0.2761], ["O", "4e", 0, 0.5208, 0.25], ["O", "8f", 0.1047, 0.2212, 0.1247], ["O", "8f", 0.1069, 0.178, 0.4143], ["O", "8f", 0.1782, 0.4181, 0.7976]], "relaxed_in": "r²SCAN", "starting_structure": "a calculated one from the Materials Project"}, "ground_state": {"method": "r²SCAN", "program": "dft", "energy_above_hull_meV_per_atom": 0, "magnetic_order": "none"}, "notes_on_the_results": {"notes": ["The conductivity isn't settled, since the calculation gives its phonons a mean width of 14.1% of their frequencies, which is too wide for the method, whose limit is 8%. That width may be the method's error, since the crystal has stiff bonds, with phonons up to 1176 cm⁻¹, and where such bonds swing, as in a molecular ion, this method can overstate four-phonon scattering. Without four-phonon scattering, whose calculated rates are unsure once they are so high, the mean width would be 4.0%. The fitted force constants give no imaginary phonon.", "The solution itself came to 0.97 W/(m K), as a mean over directions. That and the figures below may be far off, and count as no values. In our tests, crystals that were too anharmonic mostly came out at 0.4 to 0.9 times their measured conductivities, but CuI at 4 times. The force constants were fitted to the forces in 70 randomly displaced supercells, with Born charges found by perturbation theory with r²SCAN.", "By direction, the solution came to 0.92 W/(m K) along a, 0.76 along b and 1.14 along c, and its principal values are 0.76, 0.83 and 1.32. The lowest lies along b.", "The heat capacity is 2.59 MJ/(m³ K). In displacements as large as classical thermal motion's, the cubic forces are 19% of the harmonic ones. The strongest bonds set that figure, which says little of a loosely held atom. Over all the modes, most of which carry little heat, the phonons' widths are on average 14.1% of their frequencies, and would be 4.0% without four-phonon scattering. Four-phonon collisions make 48% of the scattering of those that carry the heat.", "Half of the heat is carried by phonons below 56 cm⁻¹, and nine tenths below 420, in a spectrum that reaches 1176 and whose widest gap runs from 759 to 891. Half is carried by free paths of over 1.3 nm, in modes that hold 2.4% of the heat capacity. Half is carried by phonons that are faster than 1.8 km/s, and half by those that live longer than 0.72 ps. These medians follow whichever modes still carry the heat, so more scattering can raise them.", "By frequency, in steps of 100 cm⁻¹ from zero, the shares of the heat are 64, 12, 5, 7, 5, 1 and 2%, with 3% above 700. By branch, counted from the lowest at each wavevector, the first 6 carry 16, 18, 8, 5, 4 and 1%, and the other 60 together 48%.", "These are the 8 modes with the largest shares of the heat on this mesh of 270 wavevectors, each with its number of equivalent wavevectors, its frequency, speed and lifetime, and their joint share: branch 2 at q = (1/3, 0, 0), ×2, 21 cm⁻¹, 2.5 km/s, 11 ps, 3.8%; branch 1 at q = (1/3, 0, 0), ×2, 16 cm⁻¹, 2.5 km/s, 9.7 ps, 3.2%; branch 2 at q = (0, 1/9, 0), ×2, 21 cm⁻¹, 2.6 km/s, 8.9 ps, 3.0%; branch 2 at q = (1/3, 0, −1/5), ×2, 18 cm⁻¹, 2.3 km/s, 8.9 ps, 2.3%; branch 3 at q = (0, 0, 1/5), ×2, 30 cm⁻¹, 2.3 km/s, 7.6 ps, 2.0%; branch 2 at q = (1/3, 1/9, 0), ×4, 28 cm⁻¹, 2.2 km/s, 4.5 ps, 1.9%; branch 3 at q = (1/3, 0, 0), ×2, 35 cm⁻¹, 2.4 km/s, 4.8 ps, 1.5%; branch 2 at q = (0, 1/9, 1/5), ×4, 21 cm⁻¹, 1.9 km/s, 4.7 ps, 1.4%. The modes nearest Γ also stand for the longer waves that the mesh misses, so their shares, and those of the lowest frequencies, depend on the mesh. The four-phonon rates are sampled at random, so the lifetime and share of a mode that is scattered mostly that way can be far off.", "It would be 67% higher without four-phonon scattering, the same with one isotope of each element, and the same by relaxation times, which treat every collision as resisting the flow. Tunnelling between modes gives 63% of it, or 0.61 W/(m K), which is left out of the shares of the heat above. Our own correction for the longest sound waves, which phono3py's mesh samples poorly, gives 4% of the conductivity. In grains of 100 nm, whose walls scatter every phonon, it is 0.95 W/(m K), or 98% as much. That includes 0.61 W/(m K) of tunnelling, which was calculated again with the walls' scattering added to the modes' widths. Of the heat in those grains, tunnelling aside, half is carried below 68 cm⁻¹ and nine tenths below 429, and the lowest three branches carry 39%. With tunnelling, the conductivity within such a grain is 0.90 W/(m K) along a, 0.75 along b and 1.12 along c. Tunnelling isn't calculated again for the mean values without four-phonon scattering and with one isotope of each element, but is held at 0.61 W/(m K).", "By the fitted force constants, the lowest optical mode at Γ is 36 cm⁻¹, moving the atoms mostly along b, with 84% of its kinetic energy on Hg; and the lowest mode of the waves that double the cell, at q = (0, 0, 1/2), is 29 cm⁻¹, with 56% of its kinetic energy on Hg, 22% on O and 13% on Pd. Under 40 cm⁻¹ the fit can be off by tens of cm⁻¹, and can hide a weak instability. A mode can be low because its atoms are heavy, so these shares needn't show which atom is held most loosely.", "At 600 K its phonons are strongly damped. Heat then also shifts their frequencies, which is left out, and can change the value by a third or more. The widths and the four-phonon share may be too high, and the conductivity too low, since the crystal has stiff bonds, with phonons up to 1176 cm⁻¹, and where such bonds swing, as in a molecular ion, this method can overstate four-phonon scattering.", "A separate calculation of its harmonic spectrum, by frozen waves, found no imaginary mode at its own wavevectors."]}, "run_times": {"this_property": ["Drawing of randomly displaced supercells: 2 s on 4 vCPUs (AMD EPYC).", "r²SCAN single point, 74 runs: from 9 s (88 atoms, 6 k-points) to 40 s (110 atoms, 9 k-points) on 16 vCPUs (AMD EPYC), summing to 27 min.", "r²SCAN DFPT permittivity and Born charges with their ground state (22 atoms, 60 k-points, further k-points of its own for the field's response): 1.8 min on 16 vCPUs (Intel Xeon).", "phono3py and FourPhonon, phonon Boltzmann transport with three-phonon scattering and randomly sampled four-phonon processes, after a fit of force constants to given forces (22 atoms, 270 three-phonon q-points): 6.1 min on 16 vCPUs (AMD EPYC).", "Together these used 9.3 vCPU-hours."]}}